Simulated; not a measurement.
{"fragment": "SiC", "formula": "SiC", "face": "Ir(111)", "about": "Part of a survey of atoms and small clusters of C, B, Si and P, some with N or O, which a precursor or co-reactant might leave in the thermal atomic layer deposition of Ir on itself. The slab was cut from the crystal at rev-vdW-DF2's lattice (a = 3.859 Å), and is 11.1 Å thick, with its lowest 67% of atoms held. In rev-vdW-DF2's tests of this slab with Cl, CO and an adatom, a finer k-mesh than the energies' moved an energy of adsorption by up to 0.02 eV (1.0%), a wider cell (where the site was the same) by 0.05 eV (2.3%), and more held layers by 0.06 eV (2.9%), where the percentages are of those energies' mean size.", "method": "Plane-wave PAW DFT. rev-vdW-DF2 made the structures and vibrations, from starts that learned potentials proposed, and r²SCAN+rVV10, optB88-vdW and RPBE are single points on those structures. optB88-vdW is close kin to rev-vdW-DF2, so their agreement shows little, and RPBE has no dispersion, so it binds large fragments too weakly. A star marks what is adsorbed. Each fragment is alone in its cell on a clean face, where a film that grows is crowded and rough. Energies are electronic, with no zero-point energy unless they say so. The slab is Ir96, with its lowest 64 atoms held, in a cell of 1.03 nm² by 25 Å, with a dipole correction. Its k-mesh is 2×2 shifted for structures and 3×3 shifted for energies, which are extrapolated from a Gaussian smearing of 0.2 eV. Each energy had a search for lower electronic states. rev-vdW-DF2's also tested for a magnet, and the other methods have spin only where it found one. Free molecules and solids were relaxed in rev-vdW-DF2 too, in cells and meshes of their own, and each method has one cutoff for them and the slab. Atoms count as bonded within 1.22 times the sum of their covalent radii plus 0.1 Å, and hollows of different stacking aren't told apart. Wavenumbers are with the slab held still, so by the reduced mass the stretch of a bond to one of its atoms is too low, by up to about half where that atom is much the lighter.", "search": "The learned potential PET-MAD relaxed 40 starts, which were made by docking it at random sites. It then tried 16 changes to the lowest. Another learned potential relaxed 48 more starts. DFT relaxed 2 of the proposed structures.", "known_errors": ["Against 9 binding energies of H, O and small molecules on Ru, Rh and Ir, derived from measurements, the mean absolute error was 0.33 eV (29% of the mean size) in rev-vdW-DF2, 0.49 (43%) in r²SCAN+rVV10, 0.33 (29%) in optB88-vdW and 0.29 (25%) in RPBE. In rev-vdW-DF2, all of them were too strong. RPBE's error is mostly that of NH₃ and two alkanes, which it binds too weakly or not at all. In rev-vdW-DF2, 7 differences between them of over 0.2 eV (0.61 on average) were 25% off, and 100% had the right sign. So rev-vdW-DF2 missed our pass mark (0.2 eV and 25%, with differences under 50% off and 85% right in sign). Trends between faces are barely tested. No measured case had a halogen, a precursor or a large ligand, or was on Mo or a compound.", "No measured case had B, Si, P, a bare cluster or a C–C scission, and the error in an energy of formation grows with each atom.", "A random 75 early fragments were searched again, about three times as hard and from another seed. In rev-vdW-DF2 that found a state over 0.1 eV lower (3% of a mean formation energy) in 6 of them, by at most 0.8 eV. The larger ones among them had had about 50 to 65 starts on PET-MAD, where later ones have 112."], "formation_energy_eV": {"reaction": "CH4(g) + SiH4(g) → SiC* + 4 H2(g)", "rev-vdW-DF2": 0.34, "r²SCAN+rVV10": 0.41, "optB88-vdW": 0.54, "RPBE": 1.03, "range": "0.69 eV, 119% of their mean size (0.20 eV without RPBE)", "signs": "agree"}, "in_rev-vdW-DF2": {"bonded": "C to 3 Ir; Si to 3 Ir", "bonds_to_the_slab_Å": {"C1–Ir(s)": [1.95, 2.02, 2.04], "Si2–Ir(s)": [2.42, 2.58, 2.63]}, "own_bonds_Å": {"C1–Si2": 1.94}, "bader_charge_e": 0.07, "bader_charges_e": {"C1": -0.95, "Si2": 1.02}, "work_function_eV": {"clean": 5.75, "with_it": 5.55}, "d_band_centre_of_the_bonded_atoms_when_clean_eV": -2.13, "largest_move_of_a_slab_atom_Å": 0.12, "wavenumbers_cm-1": "88 224 276 427 507 680", "poses_and_their_eV_above_it_on_the_structures_mesh": [["C to 3 Ir; Si to 3 Ir", 0.0], ["C to 3 Ir; Si to 3 Ir", 0.11]], "structure_Å": "C1 0.00 0.00 1.22; Si2 1.49 0.95 2.02; Ir(s) -1.40 -0.78 0.11; Ir(s) 1.44 -0.82 0.06; Ir(s) -0.02 1.69 0.07; Ir(s) 2.77 1.62 0.08"}, "run_times": ["a search for a fragment's poses with the learned potential PET-MAD (98 atoms): 132 s on 16 vCPUs (AMD EPYC).", "relaxations with a learned potential, and not DFT (98 atoms): 7 s on one shared H100.", "rev-vdW-DF2 relaxation of a slab, 3 runs (96 to 98 atoms): 58 to 112 s each on 16 vCPUs (AMD EPYC, Intel Xeon).", "rev-vdW-DF2 single point on a slab, with a search for lower electronic states, 3 runs (96 to 98 atoms): 31 to 973 s each on 16 vCPUs (AMD EPYC, Intel Xeon).", "r²SCAN+rVV10 single point on a slab, with a search for lower electronic states, 2 runs (96 to 98 atoms): 200 to 707 s each on 16 vCPUs (AMD EPYC, Intel Xeon).", "optB88-vdW single point on a slab, with a search for lower electronic states, 2 runs (96 to 98 atoms): 49 to 103 s each on 16 vCPUs (AMD EPYC).", "RPBE single point on a slab, with a search for lower electronic states, 2 runs (96 to 98 atoms): 59 to 74 s each on 16 vCPUs (AMD EPYC).", "rev-vdW-DF2 force constants of an adsorbate by finite differences in the DFT code (98 atoms): 406 s on 16 vCPUs (Intel Xeon)."]}